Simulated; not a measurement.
{"formula": "Ba3Nb2O8", "space_group": "R-3m", "property": "spin–orbit splittings at the band edges", "method": {"name": "r²SCAN with spin–orbit coupling", "program": "dft", "known_error": "In our tests on 11 semiconductors with no atom heavier than tellurium, r²SCAN's split-off energies were typically 5% under the measured ones (in Carrier and Wei, arXiv:cond-mat/0403409), while its gaps are usually too narrow, and its spin splittings have had only one test against measurement (Sakano et al., arXiv:1205.3005)."}, "notes": ["The bands, and so the gap, were made self-consistent with spin–orbit coupling, with no atom moved.", "The crystal has an inversion, which with time reversal keeps every level twofold, so no band's spins are split.", "Coordinates of k are in the reciprocal axes of the conventional cell.", "The remaining notes are on the crystal's structure and ground state.", "In a wide-gap oxide of Ti, V, Nb, Ta, Mo or W, the gap in r²SCAN is typically 0 to 15% below the measured edge of absorption, by our tests."], "values": {"r²SCAN_gap_without_the_coupling_eV": 5.27, "r²SCAN_gap_with_the_coupling_eV": 5.27, "valence_top_at": "zone-boundary point k = (0, 0.5, 1)", "conduction_bottom_at": "Γ", "valence_spin_splitting_meV": 0, "valence_spin_splitting_coefficient_α_eV_Å": 0, "conduction_spin_splitting_meV": 0, "conduction_spin_splitting_coefficient_α_eV_Å": 0}, "structure": {"cell": {"a": 6.062, "c": 21.362}, "sites": [["Ba", "3a", 0, 0, 0], ["Ba", "6c", 0, 0, 0.1993], ["Nb", "6c", 0, 0, 0.4056], ["O", "6c", 0, 0, 0.3196], ["O", "18h", 0.1663, 0.8337, 0.5655]], "relaxed_in": "r²SCAN", "starting_structure": "a measured one from the Crystallography Open Database"}, "ground_state": {"method": "r²SCAN", "program": "dft", "energy_above_hull_meV_per_atom": 24, "magnetic_order": "none"}, "notes_on_the_results": {"notes": ["Without the coupling, the conduction edge at Γ has three levels within 160 meV. With it, the second pair of levels there lies 144 meV higher than the first, and the third 174 meV higher. The closest fit to one threefold level has a split-off energy of 41 meV. That doesn't count as a value, since unrelated levels can fit so small an energy by chance.", "Without the coupling, the valence edge isn't a threefold level that lies clear of the other bands, so it gets no split-off energy."]}, "run_times": {"this_property": ["r²SCAN+SOC single point with band energies (13 atoms, 50 k-points, with a search for the band edges): 1.8 min on 16 vCPUs (Intel Xeon)."]}}